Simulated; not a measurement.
{"formula": "KLiICl", "space_group": "P3m1", "property": "refractive index and optical absorption", "method": {"name": "r²SCAN with spin–orbit coupling, by independent particles, with the shift that would give HSE06's gap without the coupling, and without excitons, local fields or phonons", "program": "dft", "known_error": "In our tests it missed 15 measured gaps of compounds of Tl, Pb or Bi by 0.4 eV on average, mostly too low, and eight refractive indices were 4% too high."}, "notes": ["Each transition is smeared by 0.1 eV, which limits how well an onset is placed.", "The onsets rest on HSE06's gap, which is too narrow in such halides, and leave out excitons, which lower a real edge and so take back part of that error. In our tests on five, that gap lay from 1.5 eV under the measured edge of absorption to 0.3 above it.", "The remaining notes are on the crystal's structure and ground state.", "The gap of a halide in r²SCAN+rVV10 is typically 25 to 35% too narrow, by our tests.", "With spin–orbit coupling a gap in r²SCAN+rVV10 is usually too narrow, so it needn't be nearer the real one than the gap without."], "values": {"refractive_index_at_long_wavelengths": 1.66, "electronic_permittivity": 2.77, "refractive_index_at_589_nm": 1.69, "refractive_index_at_589_nm_by_polarisation": {"across c": 1.71, "along c": 1.67}, "birefringence_at_long_wavelengths": 0.032, "birefringence_at_589_nm": 0.038, "abbe_number": 32, "onset_of_direct_absorption_at_1_per_μm_eV": 5.33, "onset_above_band_gap_eV": 0.07, "onset_of_direct_absorption_at_10_per_μm_eV": 6.22, "direct_absorption_at_589_nm_per_μm": 0, "efficiency_of_an_ideal_solar_cell_0.5_μm_thick_by_direct_absorption_percent": 0.0}, "structure": {"cell": {"a": 4.588, "c": 7.169}, "sites": [["K", "1a", 0, 0, 0], ["Li", "1b", "1/3", "2/3", 0.5059], ["I", "1c", "2/3", "1/3", 0.6598], ["Cl", "1b", "1/3", "2/3", 0.1937]], "relaxed_in": "r²SCAN+rVV10", "starting_structure": "a calculated one from the Alexandria database"}, "ground_state": {"method": "r²SCAN+rVV10", "program": "dft", "energy_above_hull_meV_per_atom": 92, "magnetic_order": "none"}, "notes_on_the_results": {"notes": ["Every transition is moved up by 0.39 eV, which without the coupling would make the least direct gap 5.57 eV, as in HSE06. The coupling narrows r²SCAN's least direct gap by 0.31 eV, to 4.87 eV, which the shift makes 5.26 eV. It narrows r²SCAN's band gap by 0.31 eV, and the same change turns the 5.57 eV in HSE06 into 5.26 eV.", "Some polarisation reaches 1 per μm at 5.29 eV, and at 5.52 eV all of them do, a spread of 0.23 eV. By axis, it is first reached at 5.29 eV across c and 5.52 eV along c.", "Up to 12 eV, the mean ε₂, smoothed by 0.1 eV, has a peak of 5.4 at 8.1 eV.", "Without the coupling, by the same functional and shift, absorption would reach 1 per μm at 5.58 eV, which is 0.01 eV above its band gap of 5.57 eV; the spread between polarisations would be 0.25 eV; the index at 589 nm would be 1.69; the Abbe number would be 32.4; a film's efficiency would be 0.0%."]}, "run_times": {"this_property": ["r²SCAN single point, 2 runs (4 atoms): 5 s (100 k-points) and 7 s (384 k-points) on 4 vCPUs (Intel Xeon).", "r²SCAN single point with band energies, 2 runs (4 atoms, 100 k-points): 6 s (bands at 3 k-points) and 10 s (bands at 68 k-points) on 4 vCPUs (Intel Xeon).", "HSE06 single point with band energies (4 atoms, 48 k-points, bands at 5 k-points): 14 s on 16 vCPUs (Intel Xeon).", "r²SCAN+SOC single point with band energies (4 atoms, 100 k-points, with a search for the band edges over many further k-points): 6 s on 16 vCPUs (Intel Xeon).", "r²SCAN+SOC single point with independent-particle optics (4 atoms, 196 k-points, 24,500-point k-mesh for the optics, 84 bands): 7.1 min on 16 vCPUs (Intel Xeon).", "r²SCAN single point with independent-particle optics (4 atoms, 196 k-points, 24,500-point k-mesh for the optics, 42 bands): 75 s on 16 vCPUs (Intel Xeon).", "r²SCAN single point with independent-particle optics (4 atoms, 144 k-points, 42 bands, k·p interpolation between the k-points): 20 s on 4 vCPUs (Intel Xeon).", "Together these used 2.4 vCPU-hours."]}}